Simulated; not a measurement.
{"series": "Responses to fields and strains: ZrO2 with 2n Gd on cation sites and n anion vacancies, in a cell of 32 formula units, as a (001) film at -2% strain", "what_changes": "the number n", "about": "These values are gathered from the members' own records, and the series may have further members that aren't given here. A pair of members is compared in the methods that have both. The methods disagree on it if two put it in opposite orders, each by more than any stated margin, and it's otherwise too close to tell if one is within that margin. Signs are counted likewise. A percentage is null where the mean size is within the margin. Agreement between methods doesn't show that they're right.", "quantities": [{"quantity": "the polar phase's static permittivity normal to the film", "methods_and_checks": ["DFT, for one domain at 0 K, from structures that the learned potential PET-MAD proposed. Each functional has its own relaxations. Against measurements, the static permittivity of stress-free cells in r²SCAN+rVV10 had errors of −31 to +145% (8 values) in HfO2 and its alloys and −11 to +27% (6 values) in ZrO2 and its alloys."], "members": [{"member": "n = 0 (Zr32O64)", "r²SCAN+rVV10": 25.7, "r²SCAN": 26.4, "PBEsol": 26.4, "LDA": 24.9}, {"member": "n = 1 (Zr30Gd2O63)", "note": "In LDA the polar cell lies 35% of the way from the pure phase to the tetragonal phase, so its piezoelectric constants can be far from an undistorted one's.", "r²SCAN+rVV10": 41.4, "r²SCAN": 36.1, "PBEsol": 44.7, "LDA": 75.4}, {"member": "n = 2 (Zr28Gd4O62)", "note": "No value in r²SCAN+rVV10. It relaxed to a structure nearer to the tetragonal phase."}], "agreement": {"margin": 0.4, "all methods": {"on_each_member's_sign": {"agree": 2, "disagree": 0}, "on_each_pair's_order": {"agree": 1, "disagree": 0}}, "r²SCAN against r²SCAN+rVV10": {"on_each_member's_sign": {"agree": 2, "disagree": 0}, "on_each_pair's_order": {"agree": 1, "disagree": 0}, "mean_difference": -2.3, "mean_absolute_difference_as_percent_of_the_mean_size": 8.9, "mean_absolute_difference_in_changes_between_members_as_percent_of_their_mean_size": 38.2}, "PBEsol against r²SCAN+rVV10": {"on_each_member's_sign": {"agree": 2, "disagree": 0}, "on_each_pair's_order": {"agree": 1, "disagree": 0}, "mean_difference": 2.0, "mean_absolute_difference_as_percent_of_the_mean_size": 6.0, "mean_absolute_difference_in_changes_between_members_as_percent_of_their_mean_size": 16.6}, "LDA against r²SCAN+rVV10": {"on_each_member's_sign": {"agree": 2, "disagree": 0}, "on_each_pair's_order": {"agree": 1, "disagree": 0}, "mean_difference": 16.6, "mean_absolute_difference_as_percent_of_the_mean_size": 51.9, "mean_absolute_difference_in_changes_between_members_as_percent_of_their_mean_size": 221.7}}}, {"quantity": "the polar phase's e33, in C/m²", "methods_and_checks": ["DFT, for one domain at 0 K, from structures that the learned potential PET-MAD proposed. Each functional has its own relaxations. Signs are for an axis along the polarisation, as counted from the fluorite structure. This quantity wasn't checked against measurements in HfO2 or ZrO2."], "members": [{"member": "n = 0 (Zr32O64)", "r²SCAN+rVV10": -0.98, "r²SCAN": -0.76, "PBEsol": -0.9, "LDA": -1.19}, {"member": "n = 1 (Zr30Gd2O63)", "note": "In LDA the polar cell lies 35% of the way from the pure phase to the tetragonal phase, so its piezoelectric constants can be far from an undistorted one's.", "r²SCAN+rVV10": -0.09, "r²SCAN": -0.03, "PBEsol": 0.12, "LDA": 2.37}, {"member": "n = 2 (Zr28Gd4O62)", "note": "No value in r²SCAN+rVV10. It relaxed to a structure nearer to the tetragonal phase."}], "agreement": {"margin": 0.015, "all methods": {"on_each_member's_sign": {"agree": 1, "disagree": 1}, "on_each_pair's_order": {"agree": 1, "disagree": 0}}, "r²SCAN against r²SCAN+rVV10": {"on_each_member's_sign": {"agree": 2, "disagree": 0}, "on_each_pair's_order": {"agree": 1, "disagree": 0}, "mean_difference": 0.14, "mean_absolute_difference_as_percent_of_the_mean_size": 26.2, "mean_absolute_difference_in_changes_between_members_as_percent_of_their_mean_size": 18.0}, "PBEsol against r²SCAN+rVV10": {"on_each_member's_sign": {"agree": 1, "disagree": 1}, "on_each_pair's_order": {"agree": 1, "disagree": 0}, "mean_difference": 0.145, "mean_absolute_difference_as_percent_of_the_mean_size": 27.1, "mean_absolute_difference_in_changes_between_members_as_percent_of_their_mean_size": 14.6}, "LDA against r²SCAN+rVV10": {"on_each_member's_sign": {"agree": 1, "disagree": 1}, "on_each_pair's_order": {"agree": 1, "disagree": 0}, "mean_difference": 1.12, "mean_absolute_difference_as_percent_of_the_mean_size": 249.5, "mean_absolute_difference_in_changes_between_members_as_percent_of_their_mean_size": 300.0}}}, {"quantity": "the polar phase's d33 with its plane clamped, in pm/V", "methods_and_checks": ["DFT, for one domain at 0 K, from structures that the learned potential PET-MAD proposed. Each functional has its own relaxations. Signs are for an axis along the polarisation, as counted from the fluorite structure. This quantity wasn't checked against measurements in HfO2 or ZrO2."], "members": [{"member": "n = 0 (Zr32O64)", "r²SCAN+rVV10": -2.43, "r²SCAN": -1.87, "PBEsol": -2.28, "LDA": -2.91}, {"member": "n = 1 (Zr30Gd2O63)", "note": "In LDA the polar cell lies 35% of the way from the pure phase to the tetragonal phase, so its piezoelectric constants can be far from an undistorted one's.", "r²SCAN+rVV10": -0.45, "r²SCAN": -0.22, "PBEsol": 0.06, "LDA": 5.17}, {"member": "n = 2 (Zr28Gd4O62)", "note": "No value in r²SCAN+rVV10. It relaxed to a structure nearer to the tetragonal phase."}], "agreement": {"margin": 0.05, "all methods": {"on_each_member's_sign": {"agree": 1, "disagree": 1}, "on_each_pair's_order": {"agree": 1, "disagree": 0}}, "r²SCAN against r²SCAN+rVV10": {"on_each_member's_sign": {"agree": 2, "disagree": 0}, "on_each_pair's_order": {"agree": 1, "disagree": 0}, "mean_difference": 0.395, "mean_absolute_difference_as_percent_of_the_mean_size": 27.4, "mean_absolute_difference_in_changes_between_members_as_percent_of_their_mean_size": 16.7}, "PBEsol against r²SCAN+rVV10": {"on_each_member's_sign": {"agree": 1, "disagree": 1}, "on_each_pair's_order": {"agree": 1, "disagree": 0}, "mean_difference": 0.33, "mean_absolute_difference_as_percent_of_the_mean_size": 22.9, "mean_absolute_difference_in_changes_between_members_as_percent_of_their_mean_size": 18.2}, "LDA against r²SCAN+rVV10": {"on_each_member's_sign": {"agree": 1, "disagree": 1}, "on_each_pair's_order": {"agree": 1, "disagree": 0}, "mean_difference": 2.57, "mean_absolute_difference_as_percent_of_the_mean_size": 211.8, "mean_absolute_difference_in_changes_between_members_as_percent_of_their_mean_size": 308.1}}}, {"quantity": "the tetragonal phase's static permittivity normal to the film, with its fourfold axis in the film's plane", "methods_and_checks": ["DFT, for one domain at 0 K, from structures that the learned potential PET-MAD proposed. Each functional has its own relaxations. Against measurements, the static permittivity of stress-free cells in r²SCAN+rVV10 had errors of −31 to +145% (8 values) in HfO2 and its alloys and −11 to +27% (6 values) in ZrO2 and its alloys."], "members": [{"member": "n = 0 (Zr32O64)", "r²SCAN+rVV10": 52.7, "r²SCAN": 59.8, "PBEsol": 56.1, "LDA": 45.2}, {"member": "n = 1 (Zr30Gd2O63)", "r²SCAN+rVV10": 42.3, "r²SCAN": 47.7, "PBEsol": 44.5, "LDA": 36.4}], "agreement": {"margin": 0.5, "all methods": {"on_each_member's_sign": {"agree": 2, "disagree": 0}, "on_each_pair's_order": {"agree": 1, "disagree": 0}}, "r²SCAN against r²SCAN+rVV10": {"on_each_member's_sign": {"agree": 2, "disagree": 0}, "on_each_pair's_order": {"agree": 1, "disagree": 0}, "mean_difference": 6.25, "mean_absolute_difference_as_percent_of_the_mean_size": 13.2, "mean_absolute_difference_in_changes_between_members_as_percent_of_their_mean_size": 16.3}, "PBEsol against r²SCAN+rVV10": {"on_each_member's_sign": {"agree": 2, "disagree": 0}, "on_each_pair's_order": {"agree": 1, "disagree": 0}, "mean_difference": 2.8, "mean_absolute_difference_as_percent_of_the_mean_size": 5.9, "mean_absolute_difference_in_changes_between_members_as_percent_of_their_mean_size": 11.5}, "LDA against r²SCAN+rVV10": {"on_each_member's_sign": {"agree": 2, "disagree": 0}, "on_each_pair's_order": {"agree": 1, "disagree": 0}, "mean_difference": -6.7, "mean_absolute_difference_as_percent_of_the_mean_size": 14.1, "mean_absolute_difference_in_changes_between_members_as_percent_of_their_mean_size": 15.4}}}, {"quantity": "the monoclinic phase's static permittivity normal to the film, with its long axis (when stress-free) along the film's normal and its twofold axis in the film's plane", "methods_and_checks": ["DFT, for one domain at 0 K, from structures that the learned potential PET-MAD proposed. Each functional has its own relaxations. Against measurements, the static permittivity of stress-free cells in r²SCAN+rVV10 had errors of −31 to +145% (8 values) in HfO2 and its alloys and −11 to +27% (6 values) in ZrO2 and its alloys."], "members": [{"member": "n = 0 (Zr32O64)", "r²SCAN+rVV10": 16.0, "r²SCAN": 16.2, "PBEsol": 16.4, "LDA": 15.6}, {"member": "n = 1 (Zr30Gd2O63)", "r²SCAN+rVV10": 16.1, "r²SCAN": 16.4, "PBEsol": 16.7, "LDA": 15.8}, {"member": "n = 2 (Zr28Gd4O62)", "r²SCAN+rVV10": 16.6, "r²SCAN": 16.9, "PBEsol": 17.2, "LDA": 16.3}], "agreement": {"margin": 0.2, "all methods": {"on_each_member's_sign": {"agree": 3, "disagree": 0}, "on_each_pair's_order": {"agree": 2, "disagree": 0, "too_close_to_tell": 1}}, "r²SCAN against r²SCAN+rVV10": {"on_each_member's_sign": {"agree": 3, "disagree": 0}, "on_each_pair's_order": {"agree": 2, "disagree": 0, "too_close_to_tell": 1}, "mean_difference": 0.267, "mean_absolute_difference_as_percent_of_the_mean_size": 1.6, "mean_absolute_difference_in_changes_between_members_as_percent_of_their_mean_size": 16.7}, "PBEsol against r²SCAN+rVV10": {"on_each_member's_sign": {"agree": 3, "disagree": 0}, "on_each_pair's_order": {"agree": 2, "disagree": 0, "too_close_to_tell": 1}, "mean_difference": 0.533, "mean_absolute_difference_as_percent_of_the_mean_size": 3.3, "mean_absolute_difference_in_changes_between_members_as_percent_of_their_mean_size": 33.3}, "LDA against r²SCAN+rVV10": {"on_each_member's_sign": {"agree": 3, "disagree": 0}, "on_each_pair's_order": {"agree": 2, "disagree": 0, "too_close_to_tell": 1}, "mean_difference": -0.333, "mean_absolute_difference_as_percent_of_the_mean_size": 2.1, "mean_absolute_difference_in_changes_between_members_as_percent_of_their_mean_size": 16.7}}}]}